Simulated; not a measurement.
{"material": "Fm-3m ScS(100) on Fd-3m HfMo₂(100)", "family": "joints between two conductors", "design": {"substrate": "HfMo2", "film": "ScS", "fit": 1}, "method": "One abrupt interface between two stoichiometric slabs in vacuum, at 0 K, with the film strained to the substrate. Indices are on the axes of each space group's standard setting. Each crystal was relaxed beforehand in r²SCAN+rVV10 in VASP. The learned potential PET-MAD ranked its faces and endings, and with D3 chose the arrangement, and but for magnetic metals and some other magnets set the film's thinning and inner displacements and each slab's far face, which DFT holds as they are. r²SCAN+rVV10 in our DFT code (PAW, 480 eV, dipole correction) relaxed up to 6 Å on each side of the interface, and the same atoms of each slab alone, for up to three pairs of endings. The values are those of the pair with the highest work of separation less the cost of its two cuts, which is the potential's less what the bare slabs gain in DFT.", "check_against_measurements": {"summary": "The works were compared with published values for 30 pairs. The 6 pairs of solid elements, whose values rest on estimated surface energies, were 0.27 J/m² off (root mean square), but the 24 of a metal on a carbide, nitride or boride, mostly measured as liquid drops and then raised by 28% (the median by which the solid metals' calculated surface energies exceed their liquids' measured surface tensions), were 1.3 J/m² too high on average, and their differences hardly beat predicting none (1.15 against 1.26 J/m²). The work functions of 41 faces, nearly all of elements, were 0.31 eV off, and 0.11 eV too low on average. Works between other compounds, and the distance, are unchecked. About a fifth of the library was added after this comparison: most of its magnets, ordered alloys and semimetals, every crystal of over 24 atoms, and those with Pr, Nd or a noble gas.", "properties": {"work of separation": {"bar": "missed, with an error in a change of 1.18 J/m², against a bar of 0.45 and 1.44 for predicting no change", "least_change_taken_as_resolved": "1.45 J/m²"}, "contact potential": {"bar": "missed, with an error in a change of 0.41 eV, against a bar of 0.30 and 0.82 for predicting no change", "least_change_taken_as_resolved": "0.45 eV"}}}, "warnings": ["Nothing tests how far the two crystals would react in time, or whether this interface could be grown. Other faces, endings or oxygen contents can give very different values."], "substrate": {"formula": "HfMo2", "space_group": "Fd-3m", "lattice_lengths_A": [7.535, 7.535, 7.535], "face": "(100)", "cells_in_the_ending": 1, "outer_planes_before_relaxing": "Hf, Mo₂ at 0.9 Å, Hf at 1.9 Å, Mo₂ at 2.8 Å", "on_the_relaxed_bare_face": "each element's outermost atom lies at a depth of 0.0 Å for Hf and 0.7 Å for Mo", "bare_work_function_eV": 3.71}, "film": {"formula": "ScS", "space_group": "Fm-3m", "lattice_lengths_A": [5.205, 5.205, 5.205], "face": "(100)", "cells_in_the_ending": 1, "outer_planes_before_relaxing": "ScS, ScS at 2.6 Å", "on_the_relaxed_bare_face": "each element's outermost atom lies at a depth of 0.0 Å for S and 0.3 Å for Sc", "note": "The lattice lengths are the unstrained crystal's, and the bare levels the strained film's.", "bare_work_function_eV": 2.71}, "fit": "2 cells of ScS(100) on 1 of HfMo₂(100), with [010] along [011], in 28.4 Å² and 41 atoms; the film is strained by +2.4% and +2.4% in the plane and −0.5% along its normal", "values": {"work_of_separation_J_per_m2": 2.86, "shortest_distance_across_A": 2.44, "contact_potential_eV": -1.0}, "standard_errors": {"work_of_separation_J_per_m2": 0.07, "contact_potential_eV": 0.01, "shortest_distance_across_A": 0.05}, "definitions": {"work_of_separation_J_per_m2": "The energy to part the interface into two relaxed slabs, with the film still strained.", "shortest_distance_across_A": "The shortest distance between an atom of the substrate and one of the film.", "contact_potential_eV": "The film's work function less the substrate's, on the bare faces that join.", "standard_errors": "Rough allowances for tied endings, a field in a slab, charge in r²SCAN's bands or a semimetal's gap on the k-mesh. They aren't statistical, and leave out the method's own error."}, "search": ["the learned potential PET-MAD, with D3's dispersion, relaxed 30 placings of 3 pairs of endings, and has a work of separation of 2.81 J/m² for this one", "HfMo₂ ends, before relaxing and in one cell of its face, in Hf, Mo₂ at 0.9 Å, Hf at 1.9 Å, Mo₂ at 2.8 Å", "ScS ends, before relaxing and in one cell of its face, in ScS, ScS at 2.6 Å"], "other_endings": ["in the same DFT with HfMo₂ ending in Mo₂, Hf at 0.9 Å, Mo₂ at 1.9 Å, Hf at 2.8 Å, which ranks 0.13 J/m² behind: contact potential −1.02 eV and work of separation 2.71 J/m², with a bare work function of 3.73 eV for HfMo₂ and S–Mo nearest across (its joined cell's furthest atom, of Sc, moved 1.23 Å; less sure, for a rearranged joined cell)", "in the same DFT with HfMo₂ ending in Mo, Hf at 0.9 Å, Mo₂ at 1.9 Å, Hf at 2.8 Å (the cut goes through a plane of Mo₂, and leaves it partly filled, with Mo), which ranks 0.47 J/m² behind: contact potential −0.85 eV and work of separation 2.66 J/m², with a bare work function of 3.56 eV for HfMo₂ and S–Mo nearest across (its joined cell's furthest atom, of Sc, moved 1.30 Å; less sure, for a rearranged joined cell)", "another pair of endings ties with the first, in this ranking or in the potential's alone, so its values could have come first"], "bonding": "shortest distance across 2.44 Å (S–Hf, the film's atom first); contacts within 1.17 times their covalent radii and 0.7 Å of both atoms' shortest: S–Hf 3.5 per nm² at 2.44 Å, S–Mo 7.0 per nm² at 2.68–2.69 Å, Sc–Mo 7.0 per nm² at 2.95 Å, Sc–Hf 3.5 per nm² at 3.29 Å", "structure": {"cell_A": [[5.328, 0.0, 0.0], [0.0, 5.328, 0.0], [0.0, 0.0, 38.4]], "symbols": "Mo Mo Hf Mo Mo Hf Mo Mo Hf Mo Mo Hf Mo Mo Hf Mo Mo Hf Mo Mo Hf Sc S Sc S Sc S Sc S Sc S Sc S Sc S Sc S Sc S Sc S", "substrate_atoms": 21, "positions_from_the_learned_potential_A": [[2.67, 1.13, 7.08], [2.67, 4.16, 7.06], [0.01, 0.0, 7.94], [1.33, 2.67, 8.79], [4.01, 2.67, 8.8], [2.67, 5.33, 9.78], [0.0, 4.0, 10.68], [0.0, 1.33, 10.67], [2.66, 2.67, 11.62], [4.0, -0.0, 12.56], [1.33, -0.0, 12.56], [-0.0, 2.66, 13.5], [2.66, 1.32, 14.41], [2.66, 4.0, 14.41], [5.32, 5.33, 15.4], [1.3, 2.66, 16.25], [4.01, 2.66, 16.25], [2.66, 5.33, 17.17], [5.31, 4.03, 18.28], [5.32, 1.28, 18.29], [2.65, 2.66, 18.71], [2.65, 5.32, 31.06], [2.65, 2.66, 31.34], [2.65, 2.66, 28.68], [2.65, 5.32, 28.61], [2.65, 5.33, 26.07], [2.65, 2.66, 26.07], [2.65, 2.66, 23.6], [2.65, 5.33, 23.42], [2.65, 5.32, 20.4], [2.65, 2.66, 21.16], [5.32, 2.66, 31.06], [5.32, 5.32, 31.34], [5.32, 5.32, 28.68], [5.32, 2.66, 28.61], [5.32, 2.66, 26.07], [5.32, 5.33, 26.07], [5.31, 5.32, 23.39], [5.31, 2.66, 23.49], [5.31, 2.66, 20.89], [5.31, 5.32, 20.61]], "relaxed_positions_A": [[2.67, 1.13, 7.08], [2.67, 4.16, 7.06], [0.01, 0.0, 7.94], [1.33, 2.67, 8.79], [4.01, 2.67, 8.8], [2.67, 5.33, 9.78], [0.0, 4.0, 10.68], [0.0, 1.33, 10.67], [2.66, 2.67, 11.62], [4.0, 0.0, 12.56], [1.33, 0.0, 12.56], [0.0, 2.66, 13.5], [2.66, 1.33, 14.41], [2.66, 4.0, 14.41], [5.33, 5.33, 15.41], [1.3, 2.66, 16.29], [4.02, 2.66, 16.29], [2.66, 5.33, 17.19], [5.32, 4.07, 18.31], [5.32, 1.26, 18.31], [2.66, 2.66, 18.74], [2.65, 5.32, 31.08], [2.66, 2.66, 31.36], [2.66, 2.66, 28.7], [2.66, 5.32, 28.63], [2.66, 5.32, 26.1], [2.66, 2.66, 26.1], [2.66, 2.66, 23.62], [2.66, 5.33, 23.43], [2.66, 5.33, 20.48], [2.66, 2.66, 21.18], [5.32, 2.66, 31.08], [5.32, 5.32, 31.36], [5.32, 5.32, 28.7], [5.32, 2.66, 28.63], [5.32, 2.66, 26.1], [5.32, 5.32, 26.1], [5.32, 5.33, 23.35], [5.32, 2.66, 23.51], [5.32, 2.66, 20.9], [5.32, 5.33, 20.68]], "largest_force_eV_per_A": 0.017}, "run_times": ["structure search with the learned potential PET-MAD and D3 (41 atoms): 86 s on 16 vCPUs (AMD EPYC).", "r²SCAN+rVV10 relaxation of a slab in our DFT code, 7 runs (20 to 41 atoms): 39 to 148 s each on 16 vCPUs (AMD EPYC, Intel Xeon).", "r²SCAN+rVV10 single point of a slab in our DFT code, 7 runs (20 to 41 atoms): 19 to 161 s each on 16 vCPUs (AMD EPYC, Intel Xeon)."]}